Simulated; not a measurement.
{"material": "amorphous SiO₂/largely crystalline HfO₂ with an oxide layer of 50% Al and 50% Sc", "family": "dipole layers between amorphous silica and largely crystalline hafnia", "design": {"dopant": "Sc", "codopant": "Al", "share": 50}, "added_cations_1e14_per_cm2": {"Al": 3.63, "Sc": 3.63}, "method": "Learned potentials made this structure. NEP89 quenched the two films, and PET-MAD relaxed them, and then, with every mass set to 25 u, melted the middle of the stack at 5000 K, held it at 3200 K for 4.5 ps, cooled it to 1400 K in 9 ps and then to 100 K, and relaxed it. r²SCAN at 500 eV (PAW, Γ point, dipole correction) then relaxed it for up to 12 steps, towards 0.12 eV/Å. Atoms tagged 0 stayed where the potentials put them, and those tagged 2 moved as one body. The undoped stacks' and crystalline oxides' values were calculated beforehand in the DFT code, with the same PAW files. A threshold shift is the vacuum step of a blank, which is the same stack with a layer of HfO₂, less this stack's.", "check_against_measurements": "This method missed its check: for six elements, differences between mean shifts were 0.32 V off, where 0.25 was allowed and predicting no change gives 0.44. That supports a large change's direction, and not its size. The other quantities are unchecked. Measured with Al alone, in other stacks: +40 mV for each 10¹⁴/cm² (Suarez-Segovia et al., IEEE Electron Device Letters), and +0.12 V for 0.56 nm of its oxide (Zheng et al., IEEE Transactions on Electron Devices, 2022). Measured with Sc alone, in other stacks: −0.05 V for a whole film of its oxide, with fixed charge taken out (Adachi et al., ECS Transactions 11(4), 157, 2007).", "limits": "There is no silicon channel, gate metal or fixed charge, and the layer was put at the interface by hand. The potentials have no explicit long-range electrostatics. PET-MAD's energies favour large dipoles more than r²SCAN's do, so it probably exaggerates differences between layers. The slab's free faces can set its gap. The melt's height is fixed by an assumed volume for each oxide, which the added thickness mostly repeats.", "note": "This is one small glass. Its step scatters from glass to glass by 0.6 to 1.2 V, depending on the layer, so only the mean of many is a prediction. A state's shares are as the DFT code divides it among the atoms, and another division would give other shares.", "zero_of_the_shifts": "The blank only adds HfO₂ to HfO₂, which should shift nothing, yet its vacuum step lies 0.26 ± 0.05 V from that of the stack with no layer, for an unknown cause. So the zero of these shifts is unsure by about that much, and those from the blank were mostly more negative than the measured ones. This layer's mean shift is negative from the blank and positive from the stack with no layer, so the calculation doesn't show which way it moves a threshold.", "threshold_shift_of_all_cells_V": {"mean": -0.108, "standard_error": 0.071, "cells": 127, "mean_from_the_stack_with_no_layer": 0.156}, "r2SCAN": {"vacuum_step_hafnia_less_silica_eV": -0.835, "slab_gap_eV": 4.287, "highest_filled_state_shares": {"Si": 0.01, "O": 0.96, "Hf": 0.02, "Sc": 0.0, "Al": 0.0}, "lowest_empty_state_shares": {"Si": 0.03, "O": 0.41, "Hf": 0.44, "Sc": 0.11, "Al": 0.01}, "threshold_shift_V": -0.77, "largest_force_left_eV_per_angstrom": 0.111, "dopants": {"Al": {"effective_coordination_number": 3.83, "oxygen_bond_angstrom": 1.767, "share_of_its_oxygens_on_Si": 0.67, "share_of_its_oxygens_on_Hf": 0.33}, "Sc": {"effective_coordination_number": 4.91, "oxygen_bond_angstrom": 2.069, "share_of_its_oxygens_on_Si": 0.37, "share_of_its_oxygens_on_Hf": 0.74}}, "Si_O_Si_bridges": 38, "oxygens_on_one_Si": 20, "O_O_bonds": 0}, "structure_from_the_learned_potentials": {"cell_angstrom": [10.5, 10.5, 29.0], "elements": "Si Si O O Si O O Si O Si Si Si O O O O Si Si O O O O Si O O O O O Si O Si O O O O O Si O Si O Si O O O O O O O O O Si O Si Si Si Si O Si O O O O O Si Si O O O O O O Si O Hf O Hf O O O O O O O O O Hf O Hf Hf O O O O O O Hf Hf O Hf Hf O O O O O O Hf Hf O Hf Hf Hf O O Hf O Hf O O Hf O Hf O O Hf Hf O Hf O O O O O O Hf O O O O Hf O Hf O O O Sc Al Al O O Al Sc O Al O O O O O O O O Sc Sc", "tags": "01100001000110100010110101011010010101101011100000010111000111101101010122212111112121121221121211112112222111212221222222221211222111221122111111111111111111111111", "positions_angstrom": [[4.136, 7.156, 6.574], [8.381, 9.218, 15.791], [1.459, 10.368, 13.78], [8.192, 3.64, 8.893], [0.783, 10.255, 6.226], [3.46, 0.611, 9.258], [5.888, 6.121, 8.793], [4.747, 5.873, 11.764], [10.328, 5.417, 8.171], [1.398, 2.364, 6.72], [1.23, 7.497, 6.145], [8.346, 4.356, 15.482], [8.056, 8.565, 11.633], [1.045, 3.868, 6.296], [2.434, 3.044, 10.047], [9.166, 0.664, 9.091], [3.33, 0.616, 7.651], [4.938, 7.411, 9.19], [5.041, 3.596, 16.072], [4.761, 0.127, 7.112], [1.537, 2.423, 14.124], [7.491, 4.909, 16.778], [5.347, 4.935, 7.771], [4.844, 2.31, 10.816], [4.253, 4.158, 8.68], [7.352, 8.831, 14.604], [7.31, 9.97, 7.327], [1.74, 5.773, 9.528], [9.55, 8.092, 11.516], [4.71, 5.647, 6.455], [8.529, 3.55, 10.481], [0.608, 2.029, 8.101], [0.932, 1.259, 5.591], [0.875, 0.672, 10.479], [3.703, 7.352, 8.133], [3.454, 5.096, 11.227], [5.804, 9.42, 7.396], [7.38, 2.702, 11.291], [9.308, 5.29, 12.781], [8.168, 1.87, 6.946], [10.448, 1.559, 9.536], [9.794, 10.191, 6.823], [8.847, 0.27, 15.944], [5.432, 2.27, 13.256], [4.909, 6.731, 13.164], [0.265, 6.257, 5.702], [1.03, 7.616, 7.775], [5.348, 8.243, 6.328], [2.071, 10.156, 7.245], [5.714, 8.797, 8.899], [7.937, 3.423, 7.319], [9.942, 2.776, 10.478], [8.584, 0.428, 7.57], [3.363, 1.75, 10.416], [2.888, 4.615, 9.756], [3.787, 6.826, 14.418], [6.418, 3.913, 7.142], [10.377, 4.962, 6.609], [2.784, 7.264, 5.718], [4.869, 7.204, 10.794], [0.301, 9.017, 12.054], [8.654, 4.963, 11.299], [8.3, 5.27, 14.076], [0.256, 6.779, 8.94], [5.896, 3.023, 11.838], [9.84, 6.885, 12.628], [2.973, 2.084, 7.021], [9.909, 7.546, 10.006], [0.846, 8.879, 5.375], [0.06, 4.358, 12.978], [8.918, 4.305, 6.364], [1.999, 1.06, 14.798], [3.605, 0.329, 23.561], [10.225, 7.327, 22.097], [6.091, 2.078, 21.797], [8.737, 5.558, 19.493], [6.089, 5.576, 21.804], [4.706, 7.361, 19.868], [4.774, 3.879, 19.973], [10.168, 5.69, 18.095], [2.038, 3.802, 16.454], [10.078, 8.983, 18.068], [0.84, 9.075, 21.805], [9.971, 3.792, 19.956], [0.838, 5.578, 21.81], [1.118, 4.332, 14.696], [2.982, 0.909, 11.82], [2.312, 2.078, 23.189], [5.951, 0.341, 18.111], [8.854, 3.826, 23.566], [8.814, 2.082, 21.602], [9.812, 8.529, 15.41], [9.951, 0.31, 19.922], [3.567, 2.084, 21.605], [10.299, 2.043, 18.037], [10.225, 3.827, 22.094], [3.452, 2.188, 19.57], [2.233, 0.605, 19.317], [0.913, 7.334, 18.454], [8.832, 2.066, 19.438], [6.09, 9.076, 21.802], [6.09, 0.911, 15.991], [0.732, 6.314, 14.912], [3.566, 9.075, 21.608], [3.603, 3.827, 23.564], [8.812, 5.576, 21.609], [2.311, 5.576, 23.194], [3.468, 9.043, 19.466], [4.726, 0.266, 19.937], [8.584, 8.948, 19.382], [2.311, 9.076, 23.192], [0.764, 0.181, 18.027], [8.854, 0.33, 23.556], [8.852, 7.327, 23.567], [7.56, 9.075, 23.19], [9.936, 7.341, 20.022], [10.228, 0.327, 22.089], [6.412, 3.826, 23.615], [3.562, 5.576, 21.607], [7.562, 2.078, 23.186], [3.602, 7.326, 23.562], [4.978, 0.328, 22.091], [6.415, 0.329, 23.615], [1.162, 3.825, 23.621], [3.493, 5.644, 19.51], [7.56, 5.576, 23.192], [7.502, 2.069, 17.762], [6.11, 3.779, 18.0], [1.165, 0.328, 23.615], [1.162, 7.329, 23.625], [6.412, 7.328, 23.618], [1.59, 0.692, 16.291], [7.449, 0.149, 19.42], [2.077, 8.96, 17.987], [4.974, 3.827, 22.09], [8.814, 9.073, 21.607], [2.296, 3.782, 19.251], [7.481, 7.163, 19.113], [0.84, 2.079, 21.802], [4.975, 7.325, 22.091], [7.667, 2.934, 15.039], [0.684, 8.023, 14.12], [7.498, 3.94, 19.455], [2.397, 6.042, 17.811], [5.003, 5.507, 18.015], [5.925, 7.415, 17.64], [1.299, 0.048, 12.029], [4.359, 0.754, 12.987], [4.865, 2.068, 18.139], [5.304, 9.917, 12.642], [5.163, 2.153, 15.134], [3.643, 5.03, 16.42], [7.517, 8.893, 17.213], [7.76, 1.564, 16.065], [4.611, 6.918, 15.812], [2.722, 7.973, 14.078], [3.111, 5.316, 14.453], [9.912, 4.058, 15.875], [2.18, 7.313, 19.982], [5.817, 4.652, 11.902], [4.906, 9.122, 17.938], [3.702, 1.093, 14.63], [6.496, 8.503, 12.92], [0.675, 3.914, 17.903]]}, "structure_after_r2SCAN": {"cell_angstrom": [10.5, 10.5, 29.0], "elements": "Si Si O O Si O O Si O Si Si Si O O O O Si Si O O O O Si O O O O O Si O Si O O O O O Si O Si O Si O O O O O O O O O Si O Si Si Si Si O Si O O O O O Si Si O O O O O O Si O Hf O Hf O O O O O O O O O Hf O Hf Hf O O O O O O Hf Hf O Hf Hf O O O O O O Hf Hf O Hf Hf Hf O O Hf O Hf O O Hf O Hf O O Hf Hf O Hf O O O O O O Hf O O O O Hf O Hf O O O Sc Al Al O O Al Sc O Al O O O O O O O O Sc Sc", "tags": "01100001000110100010110101011010010101101011100000010111000111101101010122212111112121121221121211112112222111212221222222221211222111221122111111111111111111111111", "positions_angstrom": [[4.136, 7.156, 6.574], [8.489, 9.181, 15.64], [1.545, 10.31, 13.732], [8.192, 3.64, 8.893], [0.783, 10.255, 6.226], [3.46, 0.611, 9.258], [5.888, 6.121, 8.793], [4.789, 5.852, 11.728], [10.328, 5.417, 8.171], [1.398, 2.364, 6.72], [1.23, 7.497, 6.145], [8.564, 4.318, 15.343], [8.102, 8.574, 11.604], [1.045, 3.868, 6.296], [2.443, 3.047, 10.048], [9.166, 0.664, 9.091], [3.33, 0.616, 7.651], [4.938, 7.411, 9.19], [5.267, 3.549, 15.902], [4.761, 0.127, 7.112], [1.624, 2.36, 13.939], [7.732, 4.834, 16.661], [5.347, 4.935, 7.771], [4.88, 2.305, 10.751], [4.253, 4.158, 8.68], [7.38, 8.735, 14.552], [7.31, 9.97, 7.327], [1.746, 5.774, 9.529], [9.598, 8.132, 11.476], [4.71, 5.647, 6.455], [8.568, 3.549, 10.462], [0.608, 2.029, 8.101], [0.932, 1.259, 5.591], [0.911, 0.673, 10.452], [3.703, 7.352, 8.133], [3.471, 5.086, 11.232], [5.804, 9.42, 7.396], [7.431, 2.684, 11.259], [9.44, 5.304, 12.68], [8.168, 1.87, 6.946], [10.458, 1.55, 9.53], [9.794, 10.191, 6.823], [9.003, 0.218, 15.644], [5.504, 2.236, 13.171], [5.066, 6.723, 13.098], [0.265, 6.257, 5.702], [1.03, 7.616, 7.775], [5.348, 8.243, 6.328], [2.071, 10.156, 7.245], [5.714, 8.797, 8.899], [7.937, 3.423, 7.319], [9.974, 2.776, 10.464], [8.584, 0.428, 7.57], [3.383, 1.763, 10.396], [2.892, 4.616, 9.762], [3.902, 6.833, 14.311], [6.418, 3.913, 7.142], [10.377, 4.962, 6.609], [2.784, 7.264, 5.718], [4.824, 7.199, 10.774], [0.345, 9.055, 11.985], [8.7, 4.978, 11.242], [8.479, 5.293, 13.993], [0.256, 6.779, 8.94], [5.942, 3.007, 11.772], [9.95, 6.899, 12.535], [2.973, 2.084, 7.021], [9.9, 7.584, 9.958], [0.846, 8.879, 5.375], [0.223, 4.403, 12.801], [8.918, 4.305, 6.364], [2.108, 1.039, 14.687], [3.889, 0.257, 23.33], [10.509, 7.254, 21.867], [6.375, 2.005, 21.566], [8.985, 5.482, 19.267], [6.373, 5.504, 21.574], [4.982, 7.295, 19.582], [5.049, 3.782, 19.74], [10.405, 5.622, 17.874], [2.26, 3.732, 16.222], [10.292, 8.92, 17.849], [1.124, 9.003, 21.574], [10.242, 3.74, 19.724], [1.121, 5.505, 21.58], [1.301, 4.307, 14.507], [3.026, 0.903, 11.782], [2.596, 2.005, 22.958], [6.232, 0.244, 17.907], [9.137, 3.753, 23.335], [9.098, 2.01, 21.371], [9.864, 8.406, 15.256], [10.228, 0.233, 19.709], [3.851, 2.012, 21.374], [10.524, 1.972, 17.847], [10.508, 3.754, 21.864], [3.728, 2.093, 19.351], [2.514, 0.481, 19.163], [1.15, 7.26, 18.238], [9.057, 2.008, 19.22], [6.374, 9.004, 21.571], [6.283, 0.854, 15.772], [0.935, 6.295, 14.821], [3.849, 9.002, 21.378], [3.887, 3.754, 23.333], [9.095, 5.504, 21.378], [2.595, 5.503, 22.963], [3.687, 9.009, 19.241], [5.013, 0.2, 19.722], [8.832, 8.897, 19.189], [2.595, 9.003, 22.962], [0.989, 0.104, 17.911], [9.138, 0.257, 23.325], [9.136, 7.254, 23.337], [7.844, 9.003, 22.959], [10.195, 7.268, 19.793], [10.512, 0.255, 21.858], [6.696, 3.753, 23.384], [3.846, 5.504, 21.377], [7.846, 2.005, 22.955], [3.886, 7.254, 23.332], [5.262, 0.255, 21.86], [6.698, 0.256, 23.384], [1.446, 3.753, 23.39], [3.714, 5.556, 19.294], [7.844, 5.503, 22.962], [7.731, 1.989, 17.531], [6.339, 3.689, 17.829], [1.449, 0.255, 23.385], [1.446, 7.256, 23.394], [6.696, 7.255, 23.387], [1.774, 0.715, 16.198], [7.722, 0.129, 19.258], [2.291, 8.891, 17.764], [5.258, 3.754, 21.859], [9.098, 9.0, 21.376], [2.572, 3.684, 19.019], [7.734, 7.106, 18.914], [1.124, 2.006, 21.571], [5.259, 7.252, 21.861], [7.918, 2.917, 14.828], [0.792, 7.985, 14.001], [7.762, 3.84, 19.26], [2.607, 5.938, 17.618], [5.215, 5.419, 17.819], [6.075, 7.344, 17.61], [1.347, 0.069, 12.0], [4.439, 0.723, 12.886], [5.105, 1.965, 17.902], [5.365, 9.889, 12.522], [5.263, 2.071, 15.031], [3.859, 4.966, 16.225], [7.681, 8.972, 17.121], [7.942, 1.525, 15.813], [4.694, 6.902, 15.71], [2.851, 7.959, 13.886], [3.279, 5.297, 14.26], [10.135, 4.016, 15.701], [2.445, 7.251, 19.758], [5.86, 4.634, 11.818], [5.093, 9.089, 17.727], [3.802, 1.055, 14.53], [6.543, 8.475, 12.858], [0.91, 3.836, 17.703]]}, "run_times": ["melt and quench of 2 cells with the learned potential PET-MAD, 64 runs (164 atoms): 2,060 to 5,225 s each on 4 vCPUs (AMD EPYC, Intel Xeon).", "r²SCAN relaxation, 128 runs (164 atoms): 98 to 963 s each on 16 vCPUs (AMD EPYC, Intel Xeon).", "HSE06 single point, 4 runs (164 atoms): 377 to 1,376 s each on 16 vCPUs (AMD EPYC, Intel Xeon)."]}